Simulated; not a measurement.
{"formula": "Hf6InSn", "space_group": "P4/mmm", "property": "orbital make-up of the electronic states", "method": {"name": "r²SCAN, with Löwdin's projections of the states", "program": "our DFT code", "known_error": "In our tests on 61 crystals, our DFT code and VASP agreed within 0.05 eV on a centre and 1 point on a share nine times in ten, but another choice of orbitals often changes a share by 10 to 60% of itself, and typically moves a centre by 0.1 eV, or by 0.3 for an early metal's d and 0.7 for a metal's p."}, "notes": ["Our DFT code projects the states on free atoms' orbitals, made orthogonal by Löwdin's method, and our own script averages over energy, so counts and shares are approximate.", "A shell's centre is the mean energy of the middle 80% of its filled states, over all its element's atoms, and its marks are the means around their 10% and 90% points. Its count includes its share of the bonds, so a formally empty shell has one too.", "Energies are from the Fermi level, and states are counted down to −17 eV. A shell may have gaps between its marks, so its centre is a mean and needn't be a level. Weight in a distant band can pull a mark far out, and the centre too.", "Densities of states are of both spins, and are converged to about 5%, except beside narrow peaks and in dips. Those at the Fermi level are averaged over about 0.1 eV, so beside a steep edge they take in its tail.", "The rest of the states lies in shells that aren't named, such as most elements' outer s, or in no orbital, as between the atoms. Most metals' empty p shells aren't projected on, so their neighbours' counts and shares take in part of that weight.", "These states are calculated without spin–orbit coupling, which would split Hf 5d, In 5p and Sn 5p."], "structure": {"cell": {"a": 4.414, "c": 8.836}, "sites": [["Hf", "1a", 0, 0, 0], ["Hf", "1b", 0, 0, 0.5], ["Hf", "4i", 0, 0.5, 0.2506], ["In", "1c", 0.5, 0.5, 0], ["Sn", "1d", 0.5, 0.5, 0.5]], "relaxed_in": "r²SCAN", "starting_structure": "a calculated one from the Alexandria database"}, "values": {"filled_shells": {"Hf 5d": {"electrons_per_atom": 3.1, "centre_eV": -1.71, "lower_mark_eV": -4.5, "upper_mark_eV": -0.3}, "In 5s": {"electrons_per_atom": 1.0, "centre_eV": -6.57, "lower_mark_eV": -7.7, "upper_mark_eV": -4.1}, "In 5p": {"electrons_per_atom": 2.5, "centre_eV": -2.74, "lower_mark_eV": -5.1, "upper_mark_eV": -0.9}, "Sn 5s": {"electrons_per_atom": 1.2, "centre_eV": -8.54, "lower_mark_eV": -9.4, "upper_mark_eV": -5.9}, "Sn 5p": {"electrons_per_atom": 3.0, "centre_eV": -3.41, "lower_mark_eV": -5.3, "upper_mark_eV": -1.5}}, "states_at_the_fermi_level_per_eV_per_atom": 0.69, "mean_states_per_eV_per_atom_in_ranges_from_the_fermi_level": {"−1.5 to 0 eV": 0.89, "−0.3 to 0 eV": 0.93, "0 to 0.3 eV": 0.71, "0 to 1.5 eV": 0.76}, "shares_at_the_fermi_level_percent": {"Hf 5d": 73, "In 5p": 8, "Sn 5p": 7, "the rest": 12}, "states_at_the_fermi_level_per_eV_per_atom_of_its_element": {"Hf 5d": 0.67, "In 5s": 0.017, "In 5p": 0.44, "Sn 5s": 0.014, "Sn 5p": 0.39}}, "ground_state": {"method": "r²SCAN", "program": "our DFT code", "energy_above_hull_meV_per_atom": 15, "magnetic_order": "none"}, "notes_on_the_results": {"notes": ["Within 1.5 eV of the Fermi level the density of states, per eV and atom and averaged over about 0.1 eV, is highest (1.26) at +0.55 eV. It stays above half of that from +0.12 to +1.03 eV. Within 1.5 eV of the Fermi level it is lowest (0.098) at +1.40 eV."]}, "run_times": {"this_property": ["Our DFT code, r²SCAN single point with density of states (8 atoms, 256 k-points, 1,800-point k-mesh for the density of states): 17 s on 16 vCPUs (AMD EPYC)."]}}